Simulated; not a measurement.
{"formula": "BaTi2As2O", "space_group": "P4/mmm", "property": "Bader charges", "method": {"name": "r²SCAN, with Bader's analysis of the density", "program": "our DFT code", "known_error": "In our tests on over 100 crystals, our DFT code's and VASP's mean charges of an element differed by 0.01 e in the median, and by about 0.3 e at most, in perchlorates, where our DFT code's match a calculation with all the electrons."}, "notes": ["A Bader charge is not an oxidation state: in a salt it's usually smaller, and in an alloy it also counts how the atoms share the space.", "Our own script averages the atoms' charges, and gives any maximum of the density on a bond between two like atoms of a non-metal or metalloid to those atoms.", "Electrons between the atoms, as in an electride, count as an atom's unless the density has a maximum there."], "caution": "The crystal's structure or ground state is in some doubt; see the notes after the results.", "structure": {"cell": {"a": 4.044, "c": 7.401}, "sites": [["Ba", "1a", 0, 0, 0], ["Ti", "2e", 0, 0.5, 0.5], ["As", "2h", 0.5, 0.5, 0.2594], ["O", "1b", 0, 0, 0.5]], "relaxed_in": "r²SCAN", "starting_structure": "a calculated one from the Materials Project"}, "values": {"mean_charges_e": {"Ba": 1.38, "Ti": 1.55, "As": -1.55, "O": -1.39}, "mean_basin_volumes_Å3": {"Ba": 26.9, "Ti": 10.0, "As": 30.9, "O": 12.4}}, "ground_state": {"method": "r²SCAN", "program": "our DFT code", "energy_above_hull_meV_per_atom": 0, "magnetic_order": "antiferromagnetic"}, "notes_on_the_results": {"notes": ["The remaining notes are on the crystal's structure and ground state.", "DFT often gives a metal weak moments that the real one lacks, so this one's may not be real.", "In its magnetic order, a distortion shifts atoms by up to 0.02 Å, which is averaged out in the structure that is given."]}, "run_times": {"this_property": ["Our DFT code, r²SCAN single point with Bader charges (24 atoms, 180 k-points, spin-polarised): 29 s on 16 vCPUs (AMD EPYC)."]}}